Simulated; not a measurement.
{"formula": "Tl2PbMnBr6", "space_group": "R-3", "property": "effective masses", "method": {"name": "r²SCAN+U+rVV10 without spin–orbit coupling or phonons, as the bare bands' conductivity masses, averaged over each edge's carriers at 300 K", "program": "The DFT code and BoltzTraP2 26.3.1", "known_error": "We have no test on magnets, whose masses depend strongly on the functional and the U."}, "notes": ["A carrier's mass is the harmonic mean over directions.", "The distance to the next band is the least at one k-point, among the states within 0.1 eV of the edge.", "The masses are averaged over magnetic domains.", "Spin–orbit coupling on its heavy atoms can change the masses markedly.", "The moments are held in their order, which a real crystal may have lost at 300 K. Another order, even of nearly the same energy, can halve or double a heavy mass.", "These masses can depend strongly on the U, and with the same U two codes differed by a quarter in one of our tests. Real carriers in such a crystal may hop as small polarons, which are left out.", "The remaining notes are on the crystal's structure and ground state.", "In our tests on five chlorides and bromides, the gap in r²SCAN with a U was up to 1.5 eV too narrow.", "With spin–orbit coupling a gap in r²SCAN+U+rVV10 is usually too narrow, so it needn't be nearer the real one than the gap without.", "r²SCAN+U+rVV10 can choose the wrong magnetic order, or give one to a crystal that really has none."], "structure": {"cell": {"a": 7.922, "c": 18.203}, "sites": [["Tl", "6c", 0, 0, 0.2694], ["Pb", "3a", 0, 0, 0], ["Mn", "3b", 0, 0, 0.5], ["Br", "18f", 0.0286, 0.4274, 0.25]], "relaxed_in": "r²SCAN+U+rVV10 (U = 1.7 eV on Mn)", "starting_structure": "a calculated one from the Alexandria database"}, "values": {"electron_mass_mₑ": 0.73, "electron_masses_by_direction_mₑ": {"in the ab plane": 0.78, "along c": 0.64}, "electron_density_of_states_mass_mₑ": 0.69, "effective_density_of_conduction_states_at_300_K_per_cm3": 1.4e+19, "distance_to_the_next_conduction_band_of_its_spin_eV": 0.41, "hole_mass_mₑ": 1.7, "hole_masses_by_direction_mₑ": {"in the ab plane": 1.5, "along c": 2.6}, "hole_density_of_states_mass_mₑ": 1.9, "effective_density_of_valence_states_at_300_K_per_cm3": 6.5e+19, "distance_to_the_next_valence_band_of_its_spin_eV": 0.14}, "ground_state": {"method": "r²SCAN+U+rVV10", "program": "dft", "energy_above_hull_meV_per_atom": 54, "magnetic_order": "antiferromagnetic"}, "notes_on_the_results": {"notes": ["The magnetic cell is twice as large as the crystal's primitive cell. That folds the bands, so the next band can be the same one, brought from another wavevector."]}, "run_times": {"this_property": ["r²SCAN+U+rVV10 single point with band energies, 5 runs (20 atoms, 64 k-points, spin-polarised): from 20 s (bands at 56 k-points) to 2.8 min (bands at 293 k-points) on 16 vCPUs, summing to 10 min.", "BoltzTraP2, band interpolation and Boltzmann transport (20 atoms, 12 bands, 573 irreducible k-points): 8 s on 4 vCPUs (AMD EPYC).", "Together these used 2.7 vCPU-hours."]}}